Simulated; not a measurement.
{"formula": "Sr3Au4In", "space_group": "Immm", "property": "Mössbauer parameters", "of": {"nucleus": "197Au"}, "method": {"name": "r²SCAN", "program": "dft", "known_error": "Those of linear gold(I) were 11 to 38% too small, and those of square-planar gold(III) up to 1.9 mm/s off, most of all where the measured one is near zero."}, "notes": ["Spin–orbit coupling is left out, which can move the gradients at and beside Au and In. In our tests it moved some heavy elements' by next to nothing, and Bi's in Bi₂Se₃ by over half.", "The line was fitted to shifts from −1.47 to +2.45 mm/s, so one outside that range may be further off."], "structure": {"cell": {"a": 4.41, "b": 6.934, "c": 15.45}, "sites": [["Sr", "2a", 0, 0, 0], ["Sr", "4j", 0.5, 0, 0.3109], ["Au", "8l", 0, 0.3013, 0.3789], ["In", "2c", 0.5, 0.5, 0]], "relaxed_in": "r²SCAN", "starting_structure": "a calculated one from the Alexandria database"}, "values": {"sites": {"Au": {"isomer_shift_mm_per_s": null, "quadrupole_splitting_mm_per_s": -3.29, "Vzz_1e21_V_per_m2": -30.7, "asymmetry": 0.26, "Vzz_axis": "at 20° to its shortest bond (to Au)"}}}, "ground_state": {"method": "r²SCAN", "program": "dft", "energy_above_hull_meV_per_atom": 95, "magnetic_order": "none"}, "notes_on_the_results": {"notes": ["The parameters are for atoms at rest. Velocities are for the γ ray of 77.3 keV. The splitting has the sign of eQVzz, for the ground level's tabulated quadrupole moment Q of +547 mb (Stone, IAEA, INDC(NDS)-0833, 2021).", "At Au the isomer shift comes out as +6.69 mm/s.", "By Löwdin's projections in the DFT code, Au's d orbitals hold 9.71 electrons, and dxy + dx²−y² − (dxz + dyz)/2 − dz² is +0.04, with z along the axis of Vzz. These counts move charge from anions to cations, so they compare only between sites with like neighbours, and to about 0.03 electron. A positive imbalance makes Vzz more positive, but uneven p orbitals, which aren't counted, often outweigh it.", "The isomer shift is against a source in Pt, from the density at the nucleus by a straight line that is fitted to the measured shifts of 12 sites. It misses those by nearly a fifth of their range, so the shift isn't given as a value."]}, "run_times": {"this_property": ["r²SCAN single point with electric field gradients (8 atoms, 1,728 k-points): 2.1 min on 4 vCPUs (Intel Xeon).", "r²SCAN single point with electric field gradients on a coarser k-mesh as a check (8 atoms, 960 k-points): 70 s on 4 vCPUs (Intel Xeon).", "r²SCAN single point (8 atoms, 432 k-points): 29 s on 4 vCPUs (AMD EPYC).", "Together these used 15 vCPU-minutes."]}}